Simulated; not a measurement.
{"formula": "Ra2UF8", "space_group": "C2/m", "property": "effective masses", "method": {"name": "r²SCAN+U without spin–orbit coupling or phonons, as the bare bands' conductivity masses, averaged over each edge's carriers at 300 K", "program": "The DFT code and BoltzTraP2 26.3.1"}, "notes": ["A carrier's mass is the harmonic mean over directions.", "The distance to the next band is the least at one k-point, among the states within 0.1 eV of the edge.", "A density-of-states mass is that of one band with both spins which would hold as many carriers.", "The moments are held in their order, which a real crystal may have lost at 300 K. Another order, even of nearly the same energy, can halve or double a heavy mass.", "Values are capped at 50 mₑ. A heavier mass is only rough, and the interpolation's noise can make it far too light.", "These masses can depend strongly on the U, and with the same U two codes differed by a quarter in one of our tests. Real carriers in such a crystal may hop as small polarons, which are left out.", "In reality an actinide's 5f bands are much changed by spin–orbit coupling and by correlation, which are left out, so the figures for any edge that is made of them are only a rough guide.", "Coordinates of k are in the reciprocal axes of the conventional cell.", "The remaining notes are on the crystal's structure and ground state.", "Nearly all the compounds of Ra from which the hull is built are copies of like elements' compounds, so a missing competing phase is likelier than usual.", "The ground state's moments on uranium are the spins alone, without the orbital moments that spin–orbit coupling brings. The real moments on uranium, and their order, may be quite different, or they may vanish.", "In our tests on UO₂, CeO₂ and CeF₃, the gap in r²SCAN+U was about 1 to 3 eV too narrow (against the measured gaps in Chen and Kaltsoyannis, J. Phys. Chem. C 126, 11426, 2022; Lukens et al., Chemical Science, 2023; and Itoh et al., Journal of Luminescence, 2009).", "With spin–orbit coupling a gap in r²SCAN+U is usually too narrow, so it needn't be nearer the real one than the gap without.", "r²SCAN+U can choose the wrong magnetic order, or give one to a crystal that really has none."], "caution": "Some of these results are doubtful; see the notes after them.", "structure": {"cell": {"a": 15.511, "b": 4.333, "c": 5.827, "beta": 110.91}, "sites": [["Ra", "4i", 0.3255, 0, 0.3206], ["U", "2a", 0, 0, 0], ["F", "4i", 0.0949, 0, 0.3802], ["F", "4i", 0.128, 0, 0.9196], ["F", "4i", 0.2852, 0, 0.7471], ["F", "4i", 0.4902, 0, 0.1997]], "relaxed_in": "r²SCAN+U (U = 1 eV on uranium)", "starting_structure": "a guess, made by putting other elements into another crystal's structure, with its cell estimated from like compounds, by learned potentials and a fit to DFT's volumes"}, "values": {"electron_mass_mₑ": 49, "electron_masses_by_direction_mₑ": {"along b": 19, "along c": "over 50", "normal to the bc plane": "over 50"}, "electron_density_of_states_mass_mₑ": 13, "effective_density_of_conduction_states_at_300_K_per_cm3": 1.2e+21, "conduction_bottom_at": "zone-boundary point k = (1, 0, 0)", "distance_to_the_next_conduction_band_of_its_spin_eV": 0.08, "distance_to_the_conduction_bottom_of_the_other_spin_eV": 0.92, "hole_mass_mₑ": 23, "hole_masses_by_direction_mₑ": {"along b": 8.2, "at 14° from c": "over 50", "at 14° from the normal to the bc plane": "over 50"}, "hole_density_of_states_mass_mₑ": 12, "effective_density_of_valence_states_at_300_K_per_cm3": 1.1e+21, "valence_top_at": "zone-boundary point k = (1, 0, −0.5)", "distance_to_the_next_valence_band_of_its_spin_eV": 0.13, "distance_to_the_valence_top_of_the_other_spin_eV": 2.5}, "ground_state": {"method": "r²SCAN+U", "program": "dft", "energy_above_hull_meV_per_atom": 0, "magnetic_order": "ferromagnetic", "kind_of_order_is_decided_in_this_method": false}, "notes_on_the_results": {"notes": ["Electrons, whose edge lies at the zone-boundary point k = (1, 0, 0): 18.7 mₑ along b, 140 along c and 1300 normal to the bc plane, with a harmonic mean of 48.8. Their density-of-states mass, that of one band with both spins which would hold as many carriers as all their valleys do, is 13.2 mₑ. At the edge's own wavevector, the next band of its spin lies 0.16 eV higher. Among the states within 0.1 eV of the edge, that vertical distance falls to about 0.08 eV. The other spin's edge lies about 0.92 eV higher.", "The valence band comes within 0.02 eV of its top at the zone-boundary point k = (1, 0, 0) too.", "Holes, whose edge lies at the zone-boundary point k = (1, 0, −0.5): 8.24 mₑ along b, 230 at 14° from c and 470 at 14° from the normal to the bc plane, with a harmonic mean of 23.5. Their band comes within 0.02 eV of that edge at the zone-boundary point k = (1, 0, 0), where the gap counts as direct. Their density-of-states mass, that of one band with both spins which would hold as many carriers as all their valleys do, is 12.3 mₑ. At the edge's own wavevector, the next band of its spin lies 0.22 eV lower. Among the states within 0.1 eV of the edge, that vertical distance falls to about 0.13 eV. The other spin's edge lies about 2.50 eV lower.", "The gap of these bands, 2.08 eV, is well under HSE06's, 3.61, so their edges may be other states than the real ones, or have other shapes.", "The remaining notes are on the crystal's structure and ground state.", "The magnetic order is undecided, since the lowest states are too close to rank with confidence."], "on_the_method": {"known_error": "We have no test on magnets or on bands as narrow as its electrons' and holes', whose masses depend strongly on the functional and the U, and whose real carriers often hop as small polarons."}}, "run_times": {"this_property": ["r²SCAN+U single point with band energies, 5 runs (11 atoms, 200 k-points, spin-polarised): from 28 s (bands at 56 k-points) to 46 s (bands at 320 k-points) on 16 vCPUs, summing to 3.0 min.", "BoltzTraP2, band interpolation and Boltzmann transport (11 atoms, 4 bands, 104 irreducible k-points): 3 s on 4 vCPUs (AMD EPYC).", "Together these used 48 vCPU-minutes."]}}